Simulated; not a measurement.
{"formula": "C20H28N6O6S2", "space_group": "P-1", "property": "electric field gradients and quadrupole couplings", "method": {"name": "r²SCAN+rVV10", "program": "dft", "known_error": "In our tests on 74 crystals, 83 quadrupole couplings of various elements lay typically 10% from the measured ones, and within 25% four times in five, though small ones can be far off."}, "notes": ["The gradients are for atoms at rest. Vzz is the tensor's principal value of largest size. A coupling is the size of eQVzz/h, for the isotope's tabulated quadrupole moment Q (Stone, IAEA, INDC(NDS)-0833, 2021). A site's number counts its element's sites in the structure's order.", "Our tests had no ²H, and no ¹⁴N in a molecule. Where water or a CH₃, NH₃ or NH₄ group turns, a measured coupling is an average, and can be far smaller.", "The remaining notes are on the crystal's structure and ground state.", "In a crystal of molecules, the gap in r²SCAN+rVV10 was typically 35 to 45% narrower than by G₀W₀ in our tests."], "values": {"sites": {"C1": {"Vzz_1e21_V_per_m2": 2.81, "asymmetry": 0.02}, "C2": {"Vzz_1e21_V_per_m2": 2.92, "asymmetry": 0.21}, "C3": {"Vzz_1e21_V_per_m2": 0.64, "asymmetry": 0.27}, "C4": {"Vzz_1e21_V_per_m2": 2.6, "asymmetry": 0.3}, "C5": {"Vzz_1e21_V_per_m2": 2.66, "asymmetry": 0.32}, "C6": {"Vzz_1e21_V_per_m2": 2.93, "asymmetry": 0.05}, "C7": {"Vzz_1e21_V_per_m2": 2.9, "asymmetry": 0.04}, "C8": {"Vzz_1e21_V_per_m2": 2.77, "asymmetry": 0.37}, "C9": {"Vzz_1e21_V_per_m2": 2.62, "asymmetry": 0.24}, "C10": {"Vzz_1e21_V_per_m2": -2.1, "asymmetry": 0.47}, "H1": {"Vzz_1e21_V_per_m2": 3.21, "asymmetry": 0.21, "isotope": "2H", "quadrupole_coupling_size_MHz": 0.222, "highest_NQR_line_MHz": 0.178}, "H2": {"Vzz_1e21_V_per_m2": 3.21, "asymmetry": 0.21, "isotope": "2H", "quadrupole_coupling_size_MHz": 0.222, "highest_NQR_line_MHz": 0.178}, "H3": {"Vzz_1e21_V_per_m2": 2.85, "asymmetry": 0.06, "isotope": "2H", "quadrupole_coupling_size_MHz": 0.197, "highest_NQR_line_MHz": 0.151}, "H4": {"Vzz_1e21_V_per_m2": 2.83, "asymmetry": 0.03, "isotope": "2H", "quadrupole_coupling_size_MHz": 0.195, "highest_NQR_line_MHz": 0.148}, "H5": {"Vzz_1e21_V_per_m2": 2.89, "asymmetry": 0.07, "isotope": "2H", "quadrupole_coupling_size_MHz": 0.199, "highest_NQR_line_MHz": 0.153}, "H6": {"Vzz_1e21_V_per_m2": 2.86, "asymmetry": 0.06, "isotope": "2H", "quadrupole_coupling_size_MHz": 0.197, "highest_NQR_line_MHz": 0.151}, "H7": {"Vzz_1e21_V_per_m2": 2.84, "asymmetry": 0.07, "isotope": "2H", "quadrupole_coupling_size_MHz": 0.197, "highest_NQR_line_MHz": 0.151}, "H8": {"Vzz_1e21_V_per_m2": 3.25, "asymmetry": 0.2, "isotope": "2H", "quadrupole_coupling_size_MHz": 0.225, "highest_NQR_line_MHz": 0.18}, "H9": {"Vzz_1e21_V_per_m2": 3.21, "asymmetry": 0.21, "isotope": "2H", "quadrupole_coupling_size_MHz": 0.222, "highest_NQR_line_MHz": 0.178}, "H10": {"Vzz_1e21_V_per_m2": 2.75, "asymmetry": 0.03, "isotope": "2H", "quadrupole_coupling_size_MHz": 0.19, "highest_NQR_line_MHz": 0.144}, "H11": {"Vzz_1e21_V_per_m2": 3.2, "asymmetry": 0.21, "isotope": "2H", "quadrupole_coupling_size_MHz": 0.221, "highest_NQR_line_MHz": 0.177}, "H12": {"Vzz_1e21_V_per_m2": 3.21, "asymmetry": 0.21, "isotope": "2H", "quadrupole_coupling_size_MHz": 0.222, "highest_NQR_line_MHz": 0.178}, "H13": {"Vzz_1e21_V_per_m2": 2.89, "asymmetry": 0.06, "isotope": "2H", "quadrupole_coupling_size_MHz": 0.2, "highest_NQR_line_MHz": 0.153}, "H14": {"Vzz_1e21_V_per_m2": 2.77, "asymmetry": 0.02, "isotope": "2H", "quadrupole_coupling_size_MHz": 0.191, "highest_NQR_line_MHz": 0.145}, "O1": {"Vzz_1e21_V_per_m2": 12.3, "asymmetry": 0.05, "isotope": "17O", "quadrupole_coupling_size_MHz": 7.59, "highest_NQR_line_MHz": 2.28}, "O2": {"Vzz_1e21_V_per_m2": 12.2, "asymmetry": 0.04, "isotope": "17O", "quadrupole_coupling_size_MHz": 7.58, "highest_NQR_line_MHz": 2.27}, "O3": {"Vzz_1e21_V_per_m2": 12.1, "asymmetry": 0.06, "isotope": "17O", "quadrupole_coupling_size_MHz": 7.5, "highest_NQR_line_MHz": 2.25}, "N1": {"Vzz_1e21_V_per_m2": -8.02, "asymmetry": 0.39, "Vzz_axis": "at 88° to the line to its nearest atom, an H", "isotope": "14N", "quadrupole_coupling_size_MHz": 3.96, "highest_NQR_line_MHz": 3.36}, "N2": {"Vzz_1e21_V_per_m2": -7.9, "asymmetry": 0.4, "Vzz_axis": "at 88° to the line to its nearest atom, an H", "isotope": "14N", "quadrupole_coupling_size_MHz": 3.9, "highest_NQR_line_MHz": 3.32}, "N3": {"Vzz_1e21_V_per_m2": -7.96, "asymmetry": 0.4, "Vzz_axis": "at 84° to the line to its nearest atom, an H", "isotope": "14N", "quadrupole_coupling_size_MHz": 3.93, "highest_NQR_line_MHz": 3.34}, "S": {"Vzz_1e21_V_per_m2": -1.4, "asymmetry": 0.2, "isotope": "33S", "quadrupole_coupling_size_MHz": 2.35, "highest_NQR_line_MHz": 1.18}}}, "structure": {"cell": {"a": 7.174, "b": 7.343, "c": 12.909, "alpha": 89.42, "beta": 76.32, "gamma": 62.42}, "sites": [["C", "2i", 0.0322, 0.2475, 0.3933], ["C", "2i", 0.2381, 0.5619, 0.9675], ["C", "2i", 0.283, 0.0388, 0.8299], ["C", "2i", 0.2898, 0.0285, 0.0249], ["C", "2i", 0.3012, 0.5332, 0.8576], ["C", "2i", 0.3276, 0.56, 0.1406], ["C", "2i", 0.3898, 0.5298, 0.0275], ["C", "2i", 0.3943, 0.0182, 0.9175], ["C", "2i", 0.3929, 0.0109, 0.1059], ["C", "2i", 0.4786, 0.5317, 0.196], ["H", "2i", -0.011, 0.4652, 0.6062], ["H", "2i", -0.006, 1.0172, 0.6135], ["H", "2i", 0.07, 0.6104, 1.01], ["H", "2i", 0.1189, 0.0583, 0.8617], ["H", "2i", 0.1248, 0.0493, 0.0455], ["H", "2i", 0.1595, 0.6096, 0.1835], ["H", "2i", 0.1843, 0.5574, 0.8118], ["H", "2i", 0.2283, 0.4709, 0.6084], ["H", "2i", 0.2288, 0.7862, 0.6162], ["H", "2i", 0.2719, 0.1712, 0.7868], ["H", "2i", 0.3208, -0.0041, 0.3938], ["H", "2i", 0.3187, 0.2344, 0.4], ["H", "2i", 0.3074, 0.0182, 0.1885], ["H", "2i", 0.3734, 0.9021, 0.7706], ["O", "2i", 0.1584, 0.6922, 0.3679], ["O", "2i", 0.483, 0.3793, 0.3789], ["O", "2i", 0.4938, 0.7047, 0.3651], ["N", "2i", 0.0685, 0.5485, 0.6089], ["N", "2i", 0.0695, 0.8615, 0.6154], ["N", "2i", 0.2354, 0.153, 0.4035], ["S", "2i", 0.3967, 0.581, 0.3376]], "relaxed_in": "r²SCAN+rVV10", "starting_structure": "a measured one from the Crystallography Open Database"}, "ground_state": {"method": "r²SCAN+rVV10", "program": "dft", "energy_above_hull_meV_per_atom": 130, "magnetic_order": "none"}, "notes_on_the_results": {"notes": ["By Löwdin's projections, N1's p orbital along the axis of Vzz holds 1.69 electrons, and the two across it 1.29 each on average; N2's p orbital along the axis of Vzz holds 1.68 electrons, and the two across it 1.29 each on average; N3's p orbital along the axis of Vzz holds 1.68 electrons, and the two across it 1.29 each on average. These counts move charge from anions to cations, so they compare only between sites with like neighbours, and to about 0.03 electron. In our tests such counts followed large changes of a gradient, but not always those of about 10%."]}, "run_times": {"this_property": ["r²SCAN+rVV10 single point with electric field gradients (62 atoms, 80 k-points): 26 s on 16 vCPUs (AMD EPYC).", "r²SCAN+rVV10 single point (62 atoms, 80 k-points): 40 s on 16 vCPUs (AMD EPYC).", "Together these used 18 vCPU-minutes."]}}